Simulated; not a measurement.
{"material": "amorphous Sr₀.₈Zr₀.₂O₀.₈₇N₀.₂₂ on Si₃Ge", "family": "amorphous insulators on silicon, germanium and other cubic channels", "design": {"channel": "Si3Ge", "host": "Sr", "guest": "Zr", "share": 0.2, "nitrogen": 0.2}, "what": "one periodic stack of amorphous Sr₀.₈Zr₀.₂O₀.₈₇N₀.₂₂ and Si₃Ge(001), with two interfaces", "formula": "Sr44Zr11Ge24N14O61Si64", "method": "A stack is periodic, with two abrupt interfaces on Si₃Ge(001), and has no native oxide, interlayer, hydrogen or fixed charge. The insulator has just enough extra anions to take the electrons of the faces' cut bonds. The channel is an unstrained, ordered cell of eight atoms, and not a random alloy. The insulator was melted and quenched between the faces by the learned potential PET-MAD, with every mass set to 25 u, under restraints that keep the channel whole, its back bonds free of anions, the anions apart and the film unpolarised. Then r²SCAN relaxed it for up to about eight steps at one k-point, with the channel's inner planes held, and lined up the two sides by the potentials at their atoms. The insulator's edges are medians over 5 cells of the glass alone, which PET-MAD quenched and r²SCAN relaxed. They are from PBE0 with 1/ε∞ of exact exchange, in one snapshot of PET-MAD's zero-point and 300 K vibrations. The channel's edges are HSE06's at r²SCAN's lattice, with the valence edge raised as spin–orbit coupling raises r²SCAN's. The code is our DFT code, but for the channel's lattice and spin–orbit shift and the glass's ε∞, which are VASP's.", "check_against_measurements": {"summary": "This method failed its check, against internal photoemission from one group on 12 channels and photoemission from seven groups on silicon. Between channels, a change in the insulator's conduction edge over the channel's valence edge was 0.68 eV off (root mean square), where 0.5 was allowed and predicting no change gives 0.70. A change of insulator was 0.69 eV off for electrons, against 0.64, and 0.87 for holes, against 0.92. Without silica, both were about twice as far off as predicting no change. Against internal photoemission, the conduction edges of insulators other than silica lay 0.5 eV too low on silicon, on average, and 0.5 eV too high on germanium. Barriers for holes were 0.7 eV too high on average, and Al₂O₃'s and HfO₂'s on silicon 0.9 to 2.3 eV too high. Nine of the alloy channels weren't compared, SiGe among them. The channel's gap, which the barrier for electrons subtracts, is unchecked, as are the density, the permittivity and the bonds.", "properties": {}}, "caveats": ["The potential feels no long-range field, and it sets where the ions near the interface end up, and so the interface's dipole. Melting eight pairs again in r²SCAN moved their mean barriers by up to 0.7 eV, and the standard errors leave that out.", "A stack has a gap if r²SCAN gives it over 0.3 eV at its one k-point. The others are averaged in, and the mean is unsound if they are the majority.", "By our own rule, a cell is partly crystallised if its cations' strongest Bragg peak is over half a perfect crystal's. Glassy ones have 0.15 to 0.4 of it, and some lie between.", "The hybrid's gaps of these glasses can miss those of real films by about 2 eV either way. Silica's is 9.9 eV against a measured 8.9 (Afanas'ev and Stesmans, 2000)."], "this_stack": {"electron_barrier_ev": 0.461, "hole_barrier_ev": 1.533, "r2scan_gap_at_one_k_point_ev": 0.562}, "mean_of_all_stacks": {"electron_barrier_ev": null, "hole_barrier_ev": null, "percent_with_a_gap": 40.0}, "partly_crystallised": false, "strongest_bragg_peak_of_the_cations": 0.289, "mean_atom_of_the_channel_faces": {"bonds_to_insulator_anions": 1.875, "bonds_to_insulator_cations": 0.0, "bonds_along_the_face": 0.0, "share_with_under_four_bonds": 0.125}, "largest_force_left_ev_angstrom": 0.074, "quench_ps": 13.8, "structure_from_learned_potential": {"lattice_angstrom": [[10.99, 0.0, 0.0], [0.0, 10.99, 0.0], [0.0, 0.0, 37.063]], "sites_fractional": [["Si", 0.0069, 0.032, 0.3678], ["Si", 0.2273, 0.2238, 0.37], ["Si", 0.9712, 0.4725, 0.3708], ["Si", 0.2478, 0.7746, 0.3847], ["Si", 0.4543, 0.9761, 0.3739], ["Si", 0.7658, 0.2667, 0.3621], ["Si", 0.5141, 0.5382, 0.3752], ["Si", 0.7315, 0.7214, 0.374], ["Ge", 0.1255, 0.376, 0.3345], ["Si", 0.3696, 0.1208, 0.3334], ["Ge", 0.1196, 0.871, 0.3386], ["Si", 0.3676, 0.6415, 0.3394], ["Ge", 0.6119, 0.3863, 0.3337], ["Si", 0.8741, 0.1279, 0.3277], ["Ge", 0.616, 0.871, 0.3385], ["Si", 0.8738, 0.6248, 0.3355], ["Si", 0.0034, 0.2532, 0.2947], ["Ge", 0.2437, 0.9936, 0.2968], ["Si", 0.9987, 0.7494, 0.2984], ["Ge", 0.2559, 0.507, 0.2986], ["Si", 0.4965, 0.2483, 0.297], ["Ge", 0.743, 0.9935, 0.2966], ["Si", 0.4952, 0.7489, 0.2983], ["Ge", 0.7503, 0.5025, 0.2961], ["Si", 0.1236, 0.1264, 0.2595], ["Si", 0.3764, 0.3736, 0.2595], ["Si", 0.1236, 0.6264, 0.2595], ["Si", 0.3764, 0.8736, 0.2595], ["Si", 0.6236, 0.1264, 0.2595], ["Si", 0.8764, 0.3736, 0.2595], ["Si", 0.6236, 0.6264, 0.2595], ["Si", 0.8764, 0.8736, 0.2595], ["Si", 0.9986, 0.0014, 0.2232], ["Si", 0.2514, 0.2486, 0.2232], ["Si", 0.9986, 0.5014, 0.2232], ["Si", 0.2514, 0.7486, 0.2232], ["Si", 0.4986, 0.0014, 0.2232], ["Si", 0.7514, 0.2486, 0.2232], ["Si", 0.4986, 0.5014, 0.2232], ["Si", 0.7514, 0.7486, 0.2232], ["Ge", 0.1236, 0.3736, 0.1861], ["Si", 0.3764, 0.1264, 0.1861], ["Ge", 0.1236, 0.8736, 0.1861], ["Si", 0.3764, 0.6264, 0.1861], ["Ge", 0.6236, 0.3736, 0.1861], ["Si", 0.8764, 0.1264, 0.1861], ["Ge", 0.6236, 0.8736, 0.1861], ["Si", 0.8764, 0.6264, 0.1861], ["Si", 0.9986, 0.2486, 0.1483], ["Ge", 0.2514, 0.0014, 0.1483], ["Si", 0.9986, 0.7486, 0.1483], ["Ge", 0.2514, 0.5014, 0.1483], ["Si", 0.4986, 0.2486, 0.1483], ["Ge", 0.7514, 0.0014, 0.1483], ["Si", 0.4986, 0.7486, 0.1483], ["Ge", 0.7514, 0.5014, 0.1483], ["Si", 0.1236, 0.1264, 0.1112], ["Si", 0.3764, 0.3736, 0.1112], ["Si", 0.1236, 0.6264, 0.1112], ["Si", 0.3764, 0.8736, 0.1112], ["Si", 0.6236, 0.1264, 0.1112], ["Si", 0.8764, 0.3736, 0.1112], ["Si", 0.6236, 0.6264, 0.1112], ["Si", 0.8764, 0.8736, 0.1112], ["Si", 0.0015, 0.9964, 0.0752], ["Si", 0.2489, 0.2528, 0.0755], ["Si", 0.9949, 0.5047, 0.0756], ["Si", 0.2498, 0.753, 0.0718], ["Si", 0.4971, 0.0002, 0.0732], ["Si", 0.7487, 0.2539, 0.076], ["Si", 0.4938, 0.5043, 0.0737], ["Si", 0.752, 0.749, 0.0744], ["Ge", 0.1274, 0.3889, 0.0385], ["Si", 0.3644, 0.1273, 0.0383], ["Ge", 0.1233, 0.8821, 0.0332], ["Si", 0.3772, 0.63, 0.0328], ["Ge", 0.6139, 0.368, 0.0388], ["Si", 0.8786, 0.1297, 0.0418], ["Ge", 0.6291, 0.872, 0.0357], ["Si", 0.8774, 0.6264, 0.0371], ["Si", 0.037, 0.2218, 0.0112], ["Ge", 0.2366, 0.0314, 0.994], ["Si", 0.0094, 0.7343, 0.998], ["Ge", 0.2282, 0.5199, 0.9925], ["Si", 0.5025, 0.2298, 0.0013], ["Ge", 0.7352, 0.0364, 0.0018], ["Si", 0.5332, 0.7246, 0.9975], ["Ge", 0.7407, 0.4976, 0.0014], ["Sr", 0.9838, 0.0508, 0.7654], ["O", 0.7777, 0.0943, 0.5566], ["Sr", 0.6744, 0.2354, 0.9381], ["Zr", 0.2955, 0.7887, 0.7775], ["Sr", 0.7145, 0.29, 0.7603], ["O", 0.4654, 0.2952, 0.9634], ["O", 0.8155, 0.6853, 0.8027], ["N", 0.6255, 0.6271, 0.3925], ["O", 0.3922, 0.9363, 0.8134], ["O", 0.2838, 0.2664, 0.4084], ["O", 0.1295, 0.6218, 0.551], ["Sr", 0.0931, 0.397, 0.7548], ["O", 0.2423, 0.2425, 0.5404], ["Sr", 0.9555, 0.6757, 0.4451], ["O", 0.0156, 0.5686, 0.9031], ["O", 0.0079, 0.4902, 0.4125], ["N", 0.4502, 0.721, 0.4631], ["Sr", 0.4198, 0.1692, 0.6778], ["Sr", 0.1484, 0.0411, 0.5292], ["Zr", 0.1036, 0.2961, 0.8431], ["O", 0.5085, 0.1582, 0.8139], ["Sr", 0.7964, 0.9292, 0.5053], ["N", 0.0687, 0.8961, 0.5811], ["O", 0.8942, 0.0996, 0.64], ["Sr", 0.238, 0.5692, 0.8786], ["Zr", 0.4787, 0.0292, 0.8574], ["Sr", 0.9961, 0.3995, 0.9391], ["O", 0.1065, 0.6307, 0.9838], ["N", 0.0069, 0.2059, 0.8884], ["O", 0.6676, 0.9144, 0.8338], ["O", 0.4902, 0.8653, 0.8848], ["O", 0.4714, 0.7574, 0.7622], ["O", 0.608, 0.3152, 0.5499], ["N", 0.6054, 0.1254, 0.9905], ["O", 0.7999, 0.0422, 0.9573], ["O", 0.1238, 0.207, 0.7949], ["N", 0.1234, 0.1605, 0.9789], ["O", 0.1156, 0.13, 0.3808], ["O", 0.8677, 0.3663, 0.5375], ["Sr", 0.5109, 0.2604, 0.4051], ["O", 0.2018, 0.4601, 0.4788], ["N", 0.5786, 0.6364, 0.69], ["O", 0.9988, 0.7409, 0.8514], ["Zr", 0.8268, 0.8221, 0.8392], ["Sr", 0.7307, 0.5988, 0.749], ["O", 0.767, 0.1511, 0.4775], ["N", 0.9352, 0.305, 0.8734], ["O", 0.3253, 0.0653, 0.8849], ["O", 0.6122, 0.2349, 0.6519], ["Sr", 0.1255, 0.9582, 0.4433], ["O", 0.3176, 0.9872, 0.4809], ["O", 0.2563, 0.7204, 0.8265], ["Sr", 0.9007, 0.4678, 0.6734], ["O", 0.827, 0.7663, 0.555], ["O", 0.7889, 0.7757, 0.412], ["O", 0.4537, 0.4654, 0.4084], ["O", 0.4727, 0.5489, 0.8723], ["Sr", 0.8298, 0.9331, 0.6005], ["O", 0.1726, 0.9273, 0.7692], ["Zr", 0.7129, 0.6958, 0.6597], ["Sr", 0.0941, 0.4063, 0.5324], ["O", 0.2271, 0.4544, 0.9491], ["Sr", 0.2697, 0.2456, 0.4758], ["Sr", 0.7301, 0.0606, 0.6828], ["Sr", 0.0956, 0.7153, 0.6968], ["Sr", 0.2466, 0.6712, 0.49], ["O", 0.9402, 0.7891, 0.9627], ["O", 0.7311, 0.5419, 0.626], ["O", 0.0803, 0.153, 0.4757], ["Sr", 0.4359, 0.8281, 0.6932], ["Zr", 0.237, 0.3909, 0.6525], ["N", 0.3416, 0.3747, 0.6949], ["Sr", 0.6754, 0.9016, 0.9201], ["Sr", 0.4216, 0.5405, 0.7384], ["O", 0.7233, 0.2112, 0.4004], ["N", 0.1712, 0.7242, 0.4205], ["O", 0.9282, 0.9612, 0.8181], ["Zr", 0.7486, 0.2355, 0.5246], ["O", 0.5123, 0.0404, 0.411], ["O", 0.6176, 0.1059, 0.8889], ["N", 0.354, 0.8841, 0.3964], ["Sr", 0.8764, 0.5136, 0.853], ["Sr", 0.8131, 0.1043, 0.8572], ["O", 0.6311, 0.6152, 0.9874], ["O", 0.1311, 0.8353, 0.9087], ["Sr", 0.4718, 0.3733, 0.8326], ["Sr", 0.0027, 0.0196, 0.9367], ["Sr", 0.1192, 0.0239, 0.635], ["O", 0.251, 0.2132, 0.6344], ["O", 0.4574, 0.025, 0.7231], ["Sr", 0.5097, 0.7294, 0.8352], ["O", 0.5748, 0.4539, 0.7789], ["N", 0.8808, 0.4168, 0.7366], ["Sr", 0.335, 0.8818, 0.9281], ["O", 0.7749, 0.4399, 0.9571], ["N", 0.0258, 0.8375, 0.4962], ["Sr", 0.54, 0.452, 0.652], ["O", 0.7712, 0.0809, 0.7458], ["Zr", 0.4387, 0.8992, 0.4514], ["N", 0.2141, 0.6506, 0.7485], ["O", 0.8741, 0.3598, 0.3747], ["Sr", 0.7414, 0.5582, 0.5477], ["O", 0.9448, 0.012, 0.4071], ["O", 0.6308, 0.8831, 0.4619], ["O", 0.8771, 0.9137, 0.8907], ["Sr", 0.596, 0.9691, 0.7732], ["Sr", 0.7306, 0.9979, 0.4152], ["Sr", 0.2148, 0.679, 0.611], ["Sr", 0.6066, 0.593, 0.9205], ["Sr", 0.29, 0.2473, 0.9265], ["O", 0.7409, 0.6228, 0.4838], ["Sr", 0.7687, 0.2489, 0.6085], ["Zr", 0.0119, 0.7674, 0.5463], ["O", 0.2599, 0.3506, 0.8648], ["Zr", 0.6273, 0.695, 0.4497], ["Sr", 0.3988, 0.2848, 0.5781], ["Sr", 0.9324, 0.2379, 0.4377], ["Zr", 0.9723, 0.7429, 0.9068], ["Sr", 0.3245, 0.1008, 0.7756], ["O", 0.1081, 0.5286, 0.6566], ["O", 0.2342, 0.832, 0.6599], ["O", 0.7724, 0.6958, 0.8862], ["O", 0.8609, 0.679, 0.6908], ["Sr", 0.2344, 0.4977, 0.4158], ["O", 0.064, 0.4596, 0.8192], ["O", 0.3472, 0.4677, 0.6159], ["O", 0.6786, 0.8727, 0.6487], ["Sr", 0.1473, 0.9204, 0.8469], ["O", 0.5024, 0.7726, 0.9574], ["Sr", 0.046, 0.6598, 0.7949]]}, "structure_after_r2scan": {"lattice_angstrom": [[10.99, 0.0, 0.0], [0.0, 10.99, 0.0], [0.0, 0.0, 37.063]], "sites_fractional": [["Si", 0.0081, 0.0297, 0.3669], ["Si", 0.2284, 0.2208, 0.3687], ["Si", 0.9734, 0.4703, 0.3701], ["Si", 0.2544, 0.7696, 0.383], ["Si", 0.4591, 0.9733, 0.3734], ["Si", 0.7669, 0.2663, 0.3623], ["Si", 0.5186, 0.5343, 0.3749], ["Si", 0.7327, 0.7211, 0.374], ["Ge", 0.1265, 0.3744, 0.3338], ["Si", 0.3723, 0.1182, 0.3328], ["Ge", 0.1212, 0.8689, 0.3386], ["Si", 0.3715, 0.6388, 0.3394], ["Ge", 0.6146, 0.3854, 0.3332], ["Si", 0.8742, 0.1276, 0.3278], ["Ge", 0.6189, 0.87, 0.3383], ["Si", 0.8761, 0.6254, 0.3358], ["Si", 0.003, 0.2525, 0.2944], ["Ge", 0.2436, 0.9931, 0.2964], ["Si", 0.9992, 0.7492, 0.2978], ["Ge", 0.2571, 0.5071, 0.2981], ["Si", 0.4972, 0.2483, 0.2967], ["Ge", 0.7435, 0.9938, 0.2963], ["Si", 0.4963, 0.7486, 0.298], ["Ge", 0.7524, 0.5033, 0.296], ["Si", 0.1236, 0.1264, 0.2595], ["Si", 0.3764, 0.3736, 0.2595], ["Si", 0.1236, 0.6264, 0.2595], ["Si", 0.3764, 0.8736, 0.2595], ["Si", 0.6236, 0.1264, 0.2595], ["Si", 0.8764, 0.3736, 0.2595], ["Si", 0.6236, 0.6264, 0.2595], ["Si", 0.8764, 0.8736, 0.2595], ["Si", 0.9986, 0.0014, 0.2232], ["Si", 0.2514, 0.2486, 0.2232], ["Si", 0.9986, 0.5014, 0.2232], ["Si", 0.2514, 0.7486, 0.2232], ["Si", 0.4986, 0.0014, 0.2232], ["Si", 0.7514, 0.2486, 0.2232], ["Si", 0.4986, 0.5014, 0.2232], ["Si", 0.7514, 0.7486, 0.2232], ["Ge", 0.1236, 0.3736, 0.1861], ["Si", 0.3764, 0.1264, 0.1861], ["Ge", 0.1236, 0.8736, 0.1861], ["Si", 0.3764, 0.6264, 0.1861], ["Ge", 0.6236, 0.3736, 0.1861], ["Si", 0.8764, 0.1264, 0.1861], ["Ge", 0.6236, 0.8736, 0.1861], ["Si", 0.8764, 0.6264, 0.1861], ["Si", 0.9986, 0.2486, 0.1483], ["Ge", 0.2514, 0.0014, 0.1483], ["Si", 0.9986, 0.7486, 0.1483], ["Ge", 0.2514, 0.5014, 0.1483], ["Si", 0.4986, 0.2486, 0.1483], ["Ge", 0.7514, 0.0014, 0.1483], ["Si", 0.4986, 0.7486, 0.1483], ["Ge", 0.7514, 0.5014, 0.1483], ["Si", 0.1236, 0.1264, 0.1112], ["Si", 0.3764, 0.3736, 0.1112], ["Si", 0.1236, 0.6264, 0.1112], ["Si", 0.3764, 0.8736, 0.1112], ["Si", 0.6236, 0.1264, 0.1112], ["Si", 0.8764, 0.3736, 0.1112], ["Si", 0.6236, 0.6264, 0.1112], ["Si", 0.8764, 0.8736, 0.1112], ["Si", 0.0031, 0.9944, 0.0755], ["Si", 0.2519, 0.2502, 0.0758], ["Si", 0.9982, 0.5022, 0.0758], ["Si", 0.2519, 0.7506, 0.0719], ["Si", 0.4996, 0.9986, 0.073], ["Si", 0.7506, 0.2518, 0.0763], ["Si", 0.4969, 0.5013, 0.0737], ["Si", 0.7539, 0.7466, 0.0745], ["Ge", 0.1306, 0.3867, 0.0388], ["Si", 0.3682, 0.1273, 0.0381], ["Ge", 0.1237, 0.8789, 0.0338], ["Si", 0.3808, 0.6275, 0.033], ["Ge", 0.6164, 0.3639, 0.0384], ["Si", 0.8797, 0.1267, 0.0419], ["Ge", 0.6326, 0.87, 0.0355], ["Si", 0.8813, 0.6241, 0.0374], ["Si", 0.0457, 0.215, 0.0131], ["Ge", 0.2396, 0.0273, 0.995], ["Si", 0.0142, 0.7296, 0.9983], ["Ge", 0.2329, 0.516, 0.9933], ["Si", 0.5081, 0.2247, 0.0004], ["Ge", 0.7397, 0.0328, 0.0016], ["Si", 0.5393, 0.7195, 0.998], ["Ge", 0.7473, 0.4931, 0.0025], ["Sr", 0.0043, 0.0395, 0.7669], ["O", 0.7961, 0.0798, 0.5571], ["Sr", 0.6827, 0.2291, 0.938], ["Zr", 0.3158, 0.774, 0.7779], ["Sr", 0.7329, 0.2778, 0.7613], ["O", 0.474, 0.2898, 0.9621], ["O", 0.8357, 0.6796, 0.8024], ["N", 0.6286, 0.625, 0.3924], ["O", 0.4124, 0.9222, 0.8126], ["O", 0.2852, 0.2634, 0.407], ["O", 0.1428, 0.6057, 0.5504], ["Sr", 0.1107, 0.3888, 0.7575], ["O", 0.2499, 0.2332, 0.539], ["Sr", 0.964, 0.6754, 0.4421], ["O", 0.03, 0.561, 0.9039], ["O", 0.0124, 0.4871, 0.4118], ["N", 0.4561, 0.7169, 0.4634], ["Sr", 0.4662, 0.157, 0.6767], ["Sr", 0.1573, 0.0326, 0.5274], ["Zr", 0.1173, 0.286, 0.8444], ["O", 0.5264, 0.1465, 0.8125], ["Sr", 0.8066, 0.9068, 0.5051], ["N", 0.0925, 0.8832, 0.58], ["O", 0.9381, 0.0886, 0.6391], ["Sr", 0.255, 0.5599, 0.8802], ["Zr", 0.4982, 0.0183, 0.8565], ["Sr", 0.0056, 0.3862, 0.9382], ["O", 0.1141, 0.629, 0.9844], ["N", 0.0271, 0.1973, 0.8887], ["O", 0.6834, 0.9048, 0.8335], ["O", 0.5064, 0.8566, 0.8847], ["O", 0.4912, 0.7455, 0.7612], ["O", 0.6119, 0.2905, 0.5448], ["N", 0.6063, 0.115, 0.9894], ["O", 0.8096, 0.0395, 0.9575], ["O", 0.1428, 0.1978, 0.7954], ["N", 0.1239, 0.1598, 0.9785], ["O", 0.1168, 0.1276, 0.38], ["O", 0.8764, 0.3489, 0.5415], ["Sr", 0.5108, 0.256, 0.4013], ["O", 0.2083, 0.4505, 0.4766], ["N", 0.6068, 0.6256, 0.6887], ["O", 0.0164, 0.7338, 0.8521], ["Zr", 0.8427, 0.8136, 0.8399], ["Sr", 0.7522, 0.5871, 0.7493], ["O", 0.7826, 0.1349, 0.4773], ["N", 0.9488, 0.2989, 0.8748], ["O", 0.3428, 0.0576, 0.8832], ["O", 0.6651, 0.2309, 0.6538], ["Sr", 0.1329, 0.951, 0.4417], ["O", 0.3236, 0.9807, 0.4801], ["O", 0.2758, 0.7084, 0.8269], ["Sr", 0.9196, 0.4496, 0.6746], ["O", 0.8487, 0.754, 0.5561], ["O", 0.7907, 0.7748, 0.412], ["O", 0.4578, 0.4608, 0.4081], ["O", 0.4915, 0.537, 0.8727], ["Sr", 0.8612, 0.9233, 0.6003], ["O", 0.19, 0.9105, 0.7698], ["Zr", 0.7421, 0.6868, 0.6587], ["Sr", 0.1028, 0.3935, 0.5299], ["O", 0.2367, 0.4498, 0.9501], ["Sr", 0.2804, 0.238, 0.4738], ["Sr", 0.7747, 0.0533, 0.6824], ["Sr", 0.1217, 0.6901, 0.6958], ["Sr", 0.2535, 0.6617, 0.4872], ["O", 0.9469, 0.7835, 0.9625], ["O", 0.7551, 0.5392, 0.623], ["O", 0.0898, 0.1473, 0.4743], ["Sr", 0.4575, 0.8111, 0.6944], ["Zr", 0.2698, 0.3697, 0.652], ["N", 0.3837, 0.3608, 0.6921], ["Sr", 0.6894, 0.8942, 0.9211], ["Sr", 0.4461, 0.5264, 0.7375], ["O", 0.725, 0.2103, 0.4007], ["N", 0.1799, 0.7186, 0.4195], ["O", 0.9469, 0.9532, 0.8196], ["Zr", 0.7607, 0.2179, 0.5243], ["O", 0.5173, 0.0366, 0.4106], ["O", 0.6331, 0.0976, 0.8884], ["N", 0.3586, 0.8805, 0.3953], ["Sr", 0.8942, 0.5044, 0.8536], ["Sr", 0.8344, 0.0966, 0.8588], ["O", 0.6369, 0.6097, 0.9884], ["O", 0.1461, 0.8292, 0.9097], ["Sr", 0.488, 0.3605, 0.8335], ["Sr", 0.0139, 0.0112, 0.9372], ["Sr", 0.1575, 0.002, 0.6336], ["O", 0.2935, 0.1932, 0.6335], ["O", 0.4709, 0.0119, 0.7229], ["Sr", 0.5294, 0.7182, 0.836], ["O", 0.5943, 0.4414, 0.7795], ["N", 0.9001, 0.4074, 0.7377], ["Sr", 0.35, 0.8814, 0.9281], ["O", 0.7847, 0.4332, 0.9586], ["N", 0.0362, 0.8261, 0.4953], ["Sr", 0.5694, 0.4415, 0.6501], ["O", 0.7927, 0.0689, 0.746], ["Zr", 0.4443, 0.8941, 0.4505], ["N", 0.2368, 0.6326, 0.749], ["O", 0.8742, 0.3604, 0.3748], ["Sr", 0.7607, 0.5501, 0.5494], ["O", 0.9496, 0.0065, 0.4067], ["O", 0.6343, 0.8787, 0.4618], ["O", 0.8903, 0.9043, 0.8915], ["Sr", 0.6147, 0.9573, 0.7726], ["Sr", 0.7355, 0.999, 0.4168], ["Sr", 0.2364, 0.6525, 0.6097], ["Sr", 0.622, 0.5856, 0.9212], ["Sr", 0.2974, 0.2399, 0.9267], ["O", 0.7462, 0.6273, 0.4856], ["Sr", 0.8161, 0.2374, 0.6072], ["Zr", 0.0313, 0.7551, 0.5456], ["O", 0.2733, 0.3436, 0.8656], ["Zr", 0.6326, 0.6914, 0.4498], ["Sr", 0.4128, 0.2708, 0.5749], ["Sr", 0.9425, 0.231, 0.4359], ["Zr", 0.9883, 0.7353, 0.9073], ["Sr", 0.342, 0.0863, 0.7752], ["O", 0.1316, 0.4981, 0.6571], ["O", 0.2597, 0.8067, 0.6581], ["O", 0.7865, 0.6874, 0.8853], ["O", 0.8892, 0.6635, 0.6897], ["Sr", 0.2382, 0.4911, 0.4132], ["O", 0.0788, 0.4514, 0.8198], ["O", 0.3717, 0.4535, 0.6145], ["O", 0.7156, 0.8661, 0.649], ["Sr", 0.1664, 0.9109, 0.8475], ["O", 0.5114, 0.7673, 0.9575], ["Sr", 0.0653, 0.6533, 0.7958]]}, "definitions": "The barrier for holes is the channel's valence edge less the insulator's, and that for electrons is the insulator's conduction edge less the channel's. By our own rule, the glass's valence edge passes over one filled level for every 20 anions, which in oxides usually puts it 0.2 to 0.7 eV under the highest, and with nitrogen can put it further. Its conduction edge passes over up to as many empty levels that are spread over fewer than ten atoms.", "notes_on_the_results": {"why_null": "Most of this design's stacks have no gap, so charge can cross their interfaces and pin the line-up. The mean barriers are left null, as are those of each stack with no gap."}, "run_times": ["r²SCAN and HSE06 on the channel's crystal in our DFT code (8 atoms): 120 s on 16 vCPUs (Intel Xeon).", "melt, quench and vibrations of the glass with PET-MAD, 6 runs (96 atoms): 698 to 1,568 s each on 4 vCPUs (AMD EPYC, Intel Xeon).", "r²SCAN relaxation of the glass in our DFT code, with no result: 223 s on 16 vCPUs (AMD EPYC).", "r²SCAN relaxation of the glass in our DFT code, 5 runs (96 atoms): 232 to 1,030 s each on 16 vCPUs (AMD EPYC, Intel Xeon).", "levels of the glass in our DFT code, once with HSE06 and twice with dielectric-dependent PBE0, 5 runs (96 atoms): 337 to 606 s each on 16 vCPUs (AMD EPYC, Intel Xeon).", "melt and quench of the insulator on the channel with PET-MAD, 10 runs (218 atoms): 404 to 1,554 s each on 16 vCPUs (AMD EPYC, Intel Xeon).", "r²SCAN relaxation of the stack in our DFT code, 10 runs (218 atoms): 232 to 1,118 s each on 16 vCPUs (AMD EPYC, Intel Xeon)."]}